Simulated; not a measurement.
{"formula": "C6H8GdNO9S", "space_group": "P-1", "property": "Bader charges", "method": {"name": "r²SCAN+rVV10, with Bader's analysis of the density", "program": "our DFT code", "known_error": "In our tests on over 100 crystals, our DFT code's and VASP's mean charges of an element differed by 0.01 e in the median, and by about 0.3 e at most, in perchlorates, where our DFT code's match a calculation with all the electrons."}, "notes": ["Sites are numbered by element in the order of the structure's list, and are given only where an element's atoms differ by 0.05 e or more.", "A Bader charge is not an oxidation state: in a salt it's usually smaller, and in an alloy it also counts how the atoms share the space.", "Our own script averages the atoms' charges, and gives any maximum of the density on a bond between two like atoms of a non-metal or metalloid to those atoms.", "The remaining notes are on the crystal's structure and ground state.", "The gap in r²SCAN+rVV10 is typically 20 to 30% too narrow, by our tests.", "r²SCAN+rVV10 can choose the wrong magnetic order, or give one to a crystal that really has none."], "caution": "The crystal's structure or ground state is in some doubt; see the notes after the results.", "structure": {"cell": {"a": 6.824, "b": 8.711, "c": 9.697, "alpha": 92.72, "beta": 103.52, "gamma": 98.32}, "sites": [["N", "2i", 0.2054, 0.239, 0.0323], ["H", "2i", 0.0323, 0.6735, 0.4636], ["H", "2i", 0.1551, 0.3182, 0.2224], ["H", "2i", 0.1829, 0.4206, 0.5494], ["H", "2i", 0.2277, 0.7393, 0.8704], ["H", "2i", 0.3589, 0.2681, 0.0771], ["H", "2i", 0.3652, 0.8522, 0.1209], ["H", "2i", 0.3792, 0.6203, 0.3633], ["H", "2i", 0.4896, 0.4434, 0.732], ["Gd", "2i", 0.3, 0.1091, 0.5955], ["C", "2i", 0.0736, 0.8575, 0.1631], ["C", "2i", 0.0799, 0.2701, 0.1149], ["C", "2i", 0.1273, 0.7627, 0.9371], ["C", "2i", 0.1433, 0.1741, 0.8937], ["C", "2i", 0.1629, 0.924, 0.3108], ["C", "2i", 0.2019, 0.8262, 0.0775], ["O", "2i", 0.0512, 0.9805, 0.3821], ["O", "2i", 0.1133, 0.3193, 0.5667], ["O", "2i", 0.2639, 0.6096, 0.5131], ["O", "2i", 0.2803, 0.1509, 0.832], ["O", "2i", 0.3118, 0.8526, 0.657], ["O", "2i", 0.3501, 0.9279, 0.3672], ["O", "2i", 0.3976, 0.2433, 0.4049], ["O", "2i", 0.4373, 0.6312, 0.7638], ["O", "2i", 0.4649, 0.6515, 0.2983], ["S", "2i", 0.4053, 0.7139, 0.6332]], "relaxed_in": "r²SCAN+rVV10", "starting_structure": "a measured one from the Crystallography Open Database"}, "values": {"mean_charges_e": {"N": -1.34, "H": 0.43, "Gd": 2.33, "C": 0.59, "O": -1.34, "S": 4.08}, "charges_of_unlike_sites_e": {"H1": 0.64, "H2": 0.15, "H3": 0.64, "H4": 0.14, "H5": 0.51, "H6": 0.12, "H7": 0.63, "H8": 0.64, "C1": -0.01, "C2": 0.45, "C3": 0.05, "C4": 1.38, "C5": 1.69, "C6": -0.02, "O1": -1.28, "O2": -1.28, "O3": -1.42, "O4": -1.27, "O5": -1.43, "O6": -1.29, "O7": -1.43, "O8": -1.42, "O9": -1.26}, "mean_basin_volumes_Å3": {"N": 14.1, "H": 3.3, "Gd": 13.7, "C": 9.2, "O": 15.6, "S": 3.5}}, "ground_state": {"method": "r²SCAN+rVV10", "program": "our DFT code", "energy_above_hull_meV_per_atom": 99, "magnetic_order": "ferromagnetic", "kind_of_order_is_decided_in_this_method": false}, "notes_on_the_results": {"notes": ["The basins leave out 8% of the cell, where the density is under 0.001 electrons per bohr³.", "The remaining notes are on the crystal's structure and ground state.", "The magnetic order is undecided, since the lowest states are too close to rank with confidence."]}, "run_times": {"this_property": ["Our DFT code, r²SCAN+rVV10 single point with Bader charges (52 atoms, 72 k-points, spin-polarised): 2.5 min on 16 vCPUs (AMD EPYC)."]}}